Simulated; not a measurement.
{"formula": "La9Al3N2", "space_group": "P-3m1", "property": "magnetic ground state among collinear orders", "method": {"name": "r²SCAN", "program": "dft", "known_error": "On metals with no moment on V to Ni or in an f shell in our tests, it told rightly whether a magnet has a net moment or is an antiferromagnet in 4 of 7, gave moments to 7 of 18 that have no magnetic order, and made weak magnets' moments several times too large. Its competing phases and elements may have used any of our builds. Put on one zero, their energies agreed within 0.13 meV per atom in nine of ten, but about one magnetic run in fifty ended in another state."}, "notes": ["The moments are spins alone, and a site's is that within a sphere whose radius is about 0.4 of its atom's shortest bond.", "A label such as La2 counts that element's sites, in the structure's order.", "The polarisation is averaged over about 0.1 eV.", "r²SCAN can give a metal moments that are too large, or that the real one lacks, and can choose the wrong order."], "caution": "Some of these results are doubtful; see the notes after them.", "values": {"magnetic_order": "ferromagnetic", "kind_of_order_is_decided_in_this_method": false, "net_moment_μB_per_formula_unit": 1.42, "magnetisation_T": 0.042, "site_moments_μB": {"La2": 0.05, "N": 0.03}, "spin_polarisation_at_fermi_level_percent": 2, "list_of_orders": [{"order": "parallel spins", "energy_meV_per_magnetic_atom": 0}, {"order": "no moments", "energy_meV_per_magnetic_atom": 29}]}, "structure": {"cell": {"a": 7.173, "c": 8.782}, "sites": [["La", "3e", 0.5, 0, 0], ["La", "6i", 0.1706, 0.8294, 0.3295], ["Al", "1a", 0, 0, 0], ["Al", "2d", "1/3", "2/3", 0.6656], ["N", "2d", "1/3", "2/3", 0.1735]], "relaxed_in": "r²SCAN", "starting_structure": "a calculated one from the Alexandria database"}, "ground_state": {"method": "r²SCAN", "program": "dft", "energy_above_hull_meV_per_atom": 44}, "notes_on_the_results": {"notes": ["By their coarse meshes of k-points, the list's energies can be several meV off.", "The magnetic order is undecided, since a rougher run with opposed spins, which are slight within the atomic spheres, ended near or below parallel spins and wasn't followed up. The values are for the lowest of the other states.", "No state is clearly lower than this one, of those found from seven collinear starts. The list's distances and energies, per magnetic atom, are from rougher runs with fewer k-points, on the structure relaxed from parallel spins. With the two compared states relaxed and with the full k-points, the best other state lies 27 meV per magnetic atom higher. Most of the moment lies outside the spheres of the atoms that count as magnetic, so these energies aren't couplings between those atoms' spins. One rougher run, whose opposed spins are slight within the atomic spheres, ended 0.6 meV per magnetic atom above parallel spins, and isn't counted among the other states. So parallel spins may lead by less or not at all. The atoms that count as magnetic here are 2/3 of the La."]}}